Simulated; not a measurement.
{"formula": "KCu4AsS4", "space_group": "P2_1", "property": "an insulator's band gap by Slater's half-occupation idea, a semilocal stand-in for GW", "method": {"name": "the DFT-1/2 method, starting from the crystal as relaxed in r²SCAN", "program": "VASP 6.6.1; Quantum ESPRESSO 7.5 for the free atoms' tabulated potentials", "run_in": "PBEsol-1/2", "in_general": "Ferreira, Marques and Teles's method (2008) adds to PBEsol the change in an atom's potential on losing half an electron, cut off to give the widest gap. It is self-consistent, without spin–orbit coupling. Against Tran and Blaha's measured gaps (2017), ours average 0.3 eV too wide for 32 semiconductors (at worst 1.0), and too narrow for five wide-gap oxides (0.5), seven wide-gap halides (1.0), and copper(I) oxide and halides (0.9). Quantum ESPRESSO's atomic code gives that change in the potential, and VASP the levels. Our own scripts trim the change, add it to the PAW data, choose the shells and radii, and find the band edges.", "caveats": ["The compounds of copper(I) that we compared with measurement have much Cu d at the top too. On average the gaps of three halides and an oxide came out 0.9 eV too narrow, and those of six chalcopyrites with S, Se or Te 0.3 eV.", "Its base functional and its rule for d shells were kept here partly because the alternatives overshot measured gaps further, and this crystal may have been among those compared."]}, "notes": ["In plain PBEsol, the valence top's projection on the atoms' orbitals is 61% Cu d and 33% S p. Half an electron was taken from each of Cu 3d and S 3p."], "structure": {"cell": {"a": 6.498, "b": 6.388, "c": 9.571, "beta": 102.97}, "sites": [["K", "2a", 0.1749, 0, 0.1363], ["Cu", "2a", 0.1347, 0.4907, 0.3889], ["Cu", "2a", 0.2065, 0.143, 0.5462], ["Cu", "2a", 0.4242, 0.1156, 0.8739], ["Cu", "2a", 0.48, 0.8543, 0.514], ["As", "2a", 0.3014, 0.6392, 0.7474], ["S", "2a", 0.0375, 0.4421, 0.6017], ["S", "2a", 0.1138, 0.9059, 0.8082], ["S", "2a", 0.3438, 0.4379, 0.9481], ["S", "2a", 0.4391, 0.622, 0.341]], "relaxed_in": "r²SCAN", "starting_structure": "a measured one from the Crystallography Open Database"}, "values": {"band_gap_in_PBEsol-1/2_in_eV": 2.21, "excess_of_the_least_direct_gap_over_the_band_gap_in_PBEsol-1/2_in_eV": 0.05}, "notes_on_the_results": {"notes": ["Band gap in PBEsol-1/2, by VASP, on the structure that r²SCAN gave: 2.21 eV, indirect, from a point near k = (0.15, 0, −0.11) to the zone-boundary point k = (0, 0, 0.5). The least direct gap is 2.25 eV, at the zone-boundary point k = (0, 0, 0.5). Here k is in the reciprocal axes of the conventional cell.", "The radii were scanned on a coarser k-mesh, where plain PBEsol gives a gap of 1.23 eV. Each shell was scanned with the other kept shells corrected. With Cu 3d's potential cut off at 1.23, 1.44 and 1.69 Å, the gap is 2.16, 2.20 and 2.15 eV, against 1.39 without it, so 1.43 Å was taken, at the peak of a curve through those. With S 3p's potential cut off at 1.56, 1.83 and 2.14 Å, the gap is 2.18, 2.20 and 2.18 eV, against 1.73 without it, so 1.83 Å was taken.", "With the correction, the projection is 56% Cu d and 37% S p at the valence top, and 23% As p, 21% S p and 16% Cu d at the conduction bottom. The compounds of copper(I) that we compared with measurement have much Cu d at the top too. On average the gaps of three halides and an oxide came out 0.9 eV too narrow, and those of six chalcopyrites with S, Se or Te 0.3 eV.", "Band gap in r²SCAN itself, by our DFT code in the ground state: 1.43 eV, indirect, from a point near k = (0.15, 0, −0.1) to the zone-boundary point k = (0, 0, 0.5)."]}, "run_times": {"this_calculation": ["VASP, PBEsol-1/2 ground state and band-edge search, with the coarser runs that choose the correction (20 atoms, 24 k-points): 20 min on 16 vCPUs (AMD EPYC)."]}}